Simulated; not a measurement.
{"title": "Li dissolved in Au", "series": ["Guests in Au, on the host's site", "Li in elemental metals, on the host's site"], "method": "Plane-wave PAW DFT in our DFT code, in a neutral periodic cell of the ideal crystal, of fixed size, at 0 K, with no zero-point energy or spin–orbit coupling. The learned potential PET-MAD-S 1.6 proposed starting structures, and gives none of the values. r²SCAN relaxed them with quicker settings: a 2×2×2 k-mesh, a smearing of 0.2 eV, coarser grids, larger cores for a host's late metals, and plane waves that fade out around 390 eV. r²SCAN's energies are single points at those structures, on a 6×6×6 mesh (interpolated from a coarser one) with that cutoff at 450 eV and a search for lower electronic and magnetic states, and are extrapolated from a smearing of 0.1 eV to none. PBEsol, RPBE and optB86b-vdW gave single points on the coarse mesh, with spin only where r²SCAN has moments and with those structures stretched to each one's own lattice, and take r²SCAN's correction for the mesh.", "definitions": "A solution energy is that of putting one guest atom in the crystal, and is positive where that costs energy. The guest comes from body-centred cubic Li. A removed host atom joins the host. A relaxation volume is by how much the defect would swell a free crystal, from the cell's pressure. The strain energy is roughly what that swelling would take off the solution energy, and hasn't been taken off. A route's highest saddle includes the making of any vacancy, and so is its activation energy in equilibrium, along its easiest direction. Routes and sites that aren't listed aren't compared, and may be lower.", "known_errors": "These solution energies haven't been checked against measurements. In metals, solutes' activation energies by vacancies were on average 6% off the measured ones, and their differences 74%. That misses our mark for the differences. In tests, a final mesh 1.6 times as dense moved 9 solution energies by 0.03 eV on average (0.9% of their size, and 0.06 eV at most). Cells of twice the size moved 15 solution energies by 0.05 eV on average (1.4% of their size, and 0.19 eV at most). VASP in our DFT code's place moved 9 solution energies by 0.01 eV on average (0.3% of their size, and 0.03 eV at most).", "host": {"name": "Au", "structure": "face-centred cubic", "space_group": "Fm-3m (225)", "r²SCAN lattice constants, Å": [4.125, 4.125, 4.125], "r²SCAN bulk modulus, GPa": 154, "supercell": "108 sites, at least 12.37 Å from their images"}, "sites": {"on the Au site": {"solution energy, eV": {"r²SCAN": -1.4, "PBEsol": -1.36, "RPBE": -1.41, "optB86b-vdW": -1.35}, "agreement": "r²SCAN, PBEsol, RPBE and optB86b-vdW put it from -1.41 to -1.35 eV, a spread of 4% of r²SCAN's value.", "in r²SCAN": {"guest's nearest atoms' distances, Å": {"Au": [2.87, 2.87, 2.87, 2.87, 2.87, 2.87, 2.87, 2.87, 2.87, 2.87, 2.87, 2.87]}, "guest's Bader charge, e": 0.88, "guest's Bader volume, Å³": 3.4, "guest's moment, μB": 0.0, "relaxation volume, Å³": -3.8, "those distances in the perfect crystal, Å": {"Au": [2.92, 2.92, 2.92, 2.92, 2.92, 2.92, 2.92, 2.92, 2.92, 2.92, 2.92, 2.92]}, "guest's distance from the site, Å": 0.0, "largest move of a host atom, Å": 0.05, "strain energy of the fixed cell, eV": 0.0, "atoms around the guest (x y z from it, Å)": "Au 2.03 0.00 2.03; Au -2.03 0.00 2.03; Au 0.00 -2.03 2.03; Au -2.03 2.03 0.00; Au -2.03 -2.03 0.00; Au -2.03 0.00 -2.03; Au 2.03 -2.03 0.00; Au 0.00 2.03 2.03; Au 2.03 2.03 0.00; Au 2.03 0.00 -2.03; Au 0.00 -2.03 -2.03; Au 0.00 2.03 -2.03"}}}, "compared": {"each route's highest saddle over the guest on its lowest site, eV": {"by vacancies": {"r²SCAN": 0.98, "PBEsol": 1.39, "RPBE": 0.8, "optB86b-vdW": 1.23}}}, "run_times": ["r²SCAN relaxation of the perfect supercell, in our DFT code (108 atoms): 112 s on 16 vCPUs (AMD EPYC).", "r²SCAN single points at the full cutoff, on the fine mesh with a search for lower electronic states, and on the coarse mesh, in our DFT code, 2 runs (108 atoms): 38 to 39 s each on one H100.", "single points in PBEsol, RPBE, optB86b-vdW, in our DFT code, 2 runs (108 atoms): 12 to 16 s each on one H100.", "relaxations of a reference crystal or molecule in each functional, in our DFT code, 4 runs (1 to 2 atoms): 11 to 16 s each on 8 vCPUs (AMD EPYC, Intel Xeon).", "a search for single sites' forms with the learned potential PET-MAD-S 1.6, which only proposes structures (108 atoms): 70 s on 4 vCPUs (Intel Xeon).", "r²SCAN relaxations of one site, in our DFT code (108 atoms): 116 s on 8 vCPUs (Intel Xeon 6975P-C)."]}